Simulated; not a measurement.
{"formula": "EuVO4", "space_group": "I4_1/amd", "property": "relaxed structure and ground state", "method": {"name": "r²SCAN+rVV10", "program": "dft", "in_general": "The crystal is relaxed with density functional theory in a plane-wave PAW code, using r²SCAN+rVV10, with spin. That is r²SCAN, a meta-GGA functional, with the nonlocal rVV10 term for dispersion forces. DFT starts from a learned potential's guess (PET-MAD or PET-OMat) where that lies near the starting structure, and from the starting structure too where the guess goes far. A few collinear magnetic orders are tried wherever a moment survives, and the relaxation keeps the starting symmetry unless such an order lowers it. All this is at 0 K, for perfectly ordered crystals, without zero-point energy, spin–orbit coupling or a Hubbard U.", "caveats": ["r²SCAN puts Eu's filled 4f levels too high, which narrows the gap of a compound of divalent Eu or closes it, and its volume can be 5% too small. It also binds trivalent Eu too weakly, by about 0.6 eV for each Eu atom beyond its usual error, in our test against measurement."]}, "notes": ["r²SCAN puts Eu's filled 4f levels too high, which narrows the gap of a compound of divalent Eu or closes it, and its volume can be 5% too small. It also binds trivalent Eu too weakly, by about 0.6 eV for each Eu atom beyond its usual error, in our test against measurement."], "caution": "Some of these results are doubtful; see the notes after them.", "structure": {"origin_choice": 2, "cell": {"a": 7.216, "c": 6.349}, "sites": [["Eu", "4a", 0, 0.75, 0.125], ["V", "4b", 0, 0.25, 0.375], ["O", "16h", 0, 0.0678, 0.2035]], "relaxed_in": "r²SCAN+rVV10", "starting_structure": "a calculated one from the Materials Project", "before_relaxation": {"space_group": "I4_1/amd", "origin_choice": 2, "cell": {"a": 7.295, "c": 6.402}, "sites": [["Eu", "4a", 0, 0.75, 0.125], ["V", "4b", 0, 0.25, 0.375], ["O", "16h", 0, 0.0685, 0.2043]]}}, "values": {"volume_Å3_per_atom": 13.77, "density_g_per_cm3": 5.36, "formation_energy_eV_per_atom": -3.027, "cohesive_energy_eV_per_atom": 6.15, "band_gap_eV": 0.53, "least_direct_gap_eV": 0.55, "magnetic_order": "ferromagnetic", "net_spin_moment_μB_per_formula_unit": 6.0, "largest_atomic_spin_moment_μB": 5.92}, "notes_on_the_results": {"notes": ["Relaxed EuVO₄: space group I4_1/amd, 12 atoms in the primitive cell, 13.77 Å³ per atom, 5.36 g/cm³", "Neighbours: Eu has 8 O (4 at 2.35 and 4 at 2.47 Å) [distorted EuO₈ triangular dodecahedron]. V has 4 O at 1.71 Å [VO₄ tetrahedron, angles 101 to 114°]. O has 1 V at 1.71 Å and 2 Eu at 2.35 and 2.47 Å. The shortest Eu–V distance is 3.17 Å, Eu–Eu 3.94 Å and V–V 3.94 Å.", "Formation energy: −3.027 eV per atom, from distorted bcc Eu (space group Cmme, antiferromagnetic in r²SCAN+rVV10), bcc V (space group Im-3m) and O₂ molecules.", "A moment of about 6 μB marks Eu as trivalent, or nearly so. The real trivalent ion has no moment in its ground state, since its orbital moment, which is left out here, cancels its spin. r²SCAN+rVV10 also puts its one empty majority-spin 4f level at or just above the Fermi level, which closes any real gap or makes it far too narrow.", "Magnetism: undecided, since the lowest states are too close to rank with confidence. One has opposed spins and no net moment, and the results here are for another, which is ferromagnetic, with a net moment of 6.00 μB per formula unit (μ₀M = 0.846 T). The moments within atomic spheres, whose radii are about 0.4 of each atom's shortest bond and so grow with it, are Eu 5.92 μB.", "No state is clearly lower than this one, of those found from 22 collinear starts. On one structure close to the final one, rougher runs with fewer k-points give the states these energies in meV per Eu, by the share of Eu–Eu pairs that are opposed: all at 3.94 Å and none at 6.04 Å, −0.2; 3/4 at 3.94 Å and half at 6.04 Å, 0.0; parallel, 0; half at 3.94 Å and none at 6.04 Å, 0.0. With each relaxed and with the full k-points, the best other state lies 0.1 meV per Eu lower. That is within these runs' error, and here parallel spins are shown. The gap depends on the order: in r²SCAN+rVV10 and on the same k-points, the other state, with opposed spins and no net moment, has a gap that is 0.17 eV wider. The list leaves out further states, from +0.2 up.", "The starting symmetry leaves electrons in a partly filled degenerate level, so strains that split it were tried too, and led to this state.", "Parallel spins gain 188 meV per Eu on leaving the crystal's symmetry, under which the electrons share a degenerate level's orbitals equally. That comes from filling some of those orbitals rather than others, together with the distortion, and mostly from the filling if the atoms hardly move.", "Spin–orbit coupling, which is left out here, splits an f shell's levels by itself, so the real crystal may have no such gain and no such distortion.", "That distortion strains the crystal by up to 0.6% and shifts atoms by up to 0.02 Å, which is averaged out in the structure above.", "Band gap (r²SCAN+rVV10): 0.53 eV, indirect, from a point near k = (0, 0, 0.73) to a point near k = (0, 0, 0.44). At their nearest, the two edges' k-points lie 0.28 Å⁻¹ apart. Both edges belong to the majority spin. The least direct gap within one spin is 0.55 eV, at a point near k = (0, 0, 0.53). Here k is in the reciprocal axes of the conventional cell."], "on_the_method": {"caveats": ["A moment of about 6 μB marks Eu as trivalent, or nearly so. The real trivalent ion has no moment in its ground state, since its orbital moment, which is left out here, cancels its spin. r²SCAN+rVV10 also puts its one empty majority-spin 4f level at or just above the Fermi level, which closes any real gap or makes it far too narrow."]}}, "run_times": {"this_calculation": ["r²SCAN+rVV10 single point, 10 runs (12 atoms, spin-polarised): from 14 s (4×4×4 k-mesh, light settings) to 3.2 min (5×5×5 k-mesh, light settings) on 4 vCPUs, summing to 9.1 min.", "r²SCAN+rVV10 single point, 5 runs (spin-polarised): from 14 s (12 atoms, 8×8×8 k-mesh) to 1.9 min (24 atoms, 64 k-points, light settings) on 16 vCPUs, summing to 4.7 min.", "r²SCAN+rVV10 relaxation, 2 runs (spin-polarised): 78 s (12 atoms, 6×6×6 k-mesh, 7 steps) and 3.4 min (24 atoms, 63 k-points, 8 steps) on 16 vCPUs (Intel Xeon).", "r²SCAN+rVV10 single point, 8 runs (spin-polarised): from 7 s (24 atoms, 36 k-points, light settings) to 33 s (12 atoms, 240 k-points) on 16 vCPUs, summing to 1.9 min.", "r²SCAN+rVV10 single point, 9 runs (12 atoms, spin-polarised, light settings): from 8 s (72 k-points) to 17 s (96 k-points) on 4 vCPUs, summing to 1.9 min.", "r²SCAN+rVV10 relaxation, 2 runs (12 atoms, 5×5×5 k-mesh, spin-polarised, 7 steps): 22 to 27 s each on 16 vCPUs.", "r²SCAN+rVV10 single point with band energies, 3 runs (12 atoms, 240 k-points, spin-polarised): from 10 s (bands at 12 k-points) to 14 s (bands at 151 k-points) on 16 vCPUs (Intel Xeon), summing to 34 s.", "Together these used 4.1 vCPU-hours."]}}